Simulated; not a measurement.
{"fragment": "cyclo[C(CHCH3)CHCHCHCH]", "formula": "C7H8", "face": "RuAl(100)", "about": "Part of a network of reactions for the thermal atomic layer deposition of RuAl on itself. The slab was cut from the crystal at rev-vdW-DF2's lattice (a = 2.993 Å), and is 8.8 Å thick, with its lowest 57% of atoms held and Al outermost. In rev-vdW-DF2 it had the lowest surface energy of 8 endings of 5 low-index faces that aren't polar, each in its smallest cell, at chemical potentials midway between those of the film's equilibria with its two neighbouring solids. In rev-vdW-DF2's tests of this slab with Cl, CO and an adatom, a finer k-mesh than the energies' moved an energy of adsorption by up to 0.02 eV (0.9%), a wider cell (where the site was the same) by 0.02 eV (0.9%), and more held layers by 0.02 eV (1.2%), where the percentages are of those energies' mean size.", "method": "Plane-wave PAW DFT. rev-vdW-DF2 made the structures and vibrations, from starts that learned potentials proposed, and r²SCAN+rVV10, optB88-vdW and RPBE are single points on those structures. optB88-vdW is close kin to rev-vdW-DF2, so their agreement shows little, and RPBE has no dispersion, so it binds large fragments too weakly. A star marks what is adsorbed. Each fragment is alone in its cell on a clean face, where a film that grows is crowded and rough. Energies are electronic, with no zero-point energy unless they say so. The slab is Al48Ru36, with its lowest 48 atoms held, in a cell of 1.07 nm² by 25 Å, with a dipole correction. Its k-mesh is 2×2 shifted for structures and 3×3 for energies, which are extrapolated from a Gaussian smearing of 0.2 eV. Each energy had a search for lower electronic states. rev-vdW-DF2's also tested for a magnet, and the other methods have spin only where it found one. Free molecules and solids were relaxed in rev-vdW-DF2 too, in cells and meshes of their own, and each method has one cutoff for them and the slab. Atoms count as bonded within 1.22 times the sum of their covalent radii plus 0.1 Å, and hollows of different stacking aren't told apart. Wavenumbers are with the slab held still, so by the reduced mass the stretch of a bond to one of its atoms is too low, by up to about half where that atom is much the lighter.", "search": "The learned potential PET-MAD relaxed 112 starts, which were made by docking it at random sites. It then tried 96 changes to the lowest. Another learned potential relaxed 144 more starts. DFT relaxed 3 of the proposed structures.", "known_errors": ["Against 9 binding energies of H, O and small molecules on Ru, Rh and Ir, derived from measurements, the mean absolute error was 0.33 eV (29% of the mean size) in rev-vdW-DF2, 0.49 (43%) in r²SCAN+rVV10, 0.33 (29%) in optB88-vdW and 0.29 (25%) in RPBE. In rev-vdW-DF2, all of them were too strong. RPBE's error is mostly that of NH₃ and two alkanes, which it binds too weakly or not at all. In rev-vdW-DF2, 7 differences between them of over 0.2 eV (0.61 on average) were 25% off, and 100% had the right sign. So rev-vdW-DF2 missed our pass mark (0.2 eV and 25%, with differences under 50% off and 85% right in sign). Trends between faces are barely tested. No measured case had a halogen, a precursor or a large ligand, or was on Mo or a compound.", "A random 75 early fragments were searched again, about three times as hard and from another seed. In rev-vdW-DF2 that found a state over 0.1 eV lower (3% of a mean formation energy) in 6 of them, by at most 0.8 eV. The larger ones among them had had about 50 to 65 starts on PET-MAD, where later ones have 112."], "first_starts_that_became_something_else_on_PET-MAD": {"cyclo[C(CHCH3)CHCCHCH]* + H*": 3}, "adsorption_energy_eV": {"reaction": "cyclo[C(CHCH3)CHCHCHCH](g) → cyclo[C(CHCH3)CHCHCHCH]*", "rev-vdW-DF2": -2.64, "r²SCAN+rVV10": -2.63, "optB88-vdW": -2.68, "RPBE": -1.41, "range": "1.27 eV, 54% of their mean size (0.05 eV without RPBE)", "signs": "agree"}, "formation_energy_eV": {"reaction": "7 CH4(g) → cyclo[C(CHCH3)CHCHCHCH]* + 10 H2(g)", "rev-vdW-DF2": 5.63, "r²SCAN+rVV10": 6.71, "optB88-vdW": 5.53, "RPBE": 7.62, "range": "2.09 eV, 33% of their mean size (1.18 eV without RPBE)", "signs": "agree"}, "desorption": {"about": "Whole, by detailed balance with an ideal gas, assuming that every collision sticks with no barrier, on 15 sites a nm². It may react sooner. The adsorbate's atoms vibrate harmonically on a rigid slab, with imaginary modes and those under 50 cm⁻¹ raised to that, which understates the entropy of what is loosely bound.", "°C": [200, 300, 400], "rev-vdW-DF2_zero_point_change_on_adsorbing_eV": -0.01, "free_energy_of_adsorption_at_10_Pa_eV": {"rev-vdW-DF2": [-1.23, -0.94, -0.65], "r²SCAN+rVV10": [-1.22, -0.93, -0.64], "optB88-vdW": [-1.27, -0.98, -0.69], "RPBE": [0.0, 0.29, 0.58]}, "log10_rate_constant_per_s": {"rev-vdW-DF2": [-9.2, -4.4, -1.0], "r²SCAN+rVV10": [-9.1, -4.3, -0.9], "optB88-vdW": [-9.6, -4.7, -1.3], "RPBE": [3.9, 6.5, 8.2], "range": [13.5, 11.2, 9.5], "range_without_RPBE": [0.5, 0.4, 0.4]}}, "in_rev-vdW-DF2": {"bonded": "C to 1 Al (×5)", "bonds_to_the_slab_Å": {"C5–Al(s)": [2.13], "C8–Al(s)": [2.33], "C10–Al(s)": [2.54], "C12–Al(s)": [2.54], "C14–Al(s)": [2.3]}, "own_bonds_Å": {"C1–C5": 1.52, "C5–C7": 1.43, "C7–C8": 1.45, "C8–C10": 1.46, "C10–C12": 1.39, "C7–C14": 1.45, "C12–C14": 1.46}, "bader_charge_e": -1.57, "bader_charges_e": {"C1": 0.02, "C5": -0.45, "C7": -0.03, "C8": -0.39, "C10": -0.18, "C12": -0.18, "C14": -0.4}, "work_function_eV": {"clean": 3.36, "with_it": 3.45}, "largest_move_of_a_slab_atom_Å": 0.2, "wavenumbers_cm-1": "78 89 107 184 196 204 212 240 305 379 453 558 597 648 666 711 749 811 851 858 882 965 971 1010 1024 1045 1074 1158 1198 1266 1309 1339 1356 1424 1431 1447 1453 2891 2939 2952 2972 3039 3047 3106 3123", "poses_and_their_eV_above_it_on_the_structures_mesh": [["C to 1 Al (×5)", 0.0], ["C to 1 Al (×3)", 0.31], ["C to 1 Al (×3)", 0.33]], "structure_Å": "C1 0.00 0.00 2.91; H2 -0.56 0.88 2.56; H3 -0.07 -0.01 4.02; H4 1.06 0.17 2.66; C5 -0.51 -1.29 2.29; H6 0.10 -2.16 2.56; C7 -1.92 -1.57 2.39; C8 -2.98 -0.59 2.34; H9 -2.88 0.40 2.78; C10 -4.23 -1.34 2.45; H11 -5.21 -0.90 2.60; C12 -3.95 -2.70 2.43; H13 -4.68 -3.50 2.57; C14 -2.51 -2.89 2.30; H15 -2.01 -3.76 2.74; Al(s) -0.46 -1.29 0.16; Al(s) -2.99 0.26 0.17; Al(s) -4.64 -2.11 0.06; Al(s) -2.20 -3.67 0.16"}, "run_times": ["a search for a fragment's poses with the learned potential PET-MAD (99 atoms): 784 s on 16 vCPUs (AMD EPYC).", "relaxations with a learned potential, and not DFT (99 atoms): 24 s on one shared H100.", "rev-vdW-DF2 relaxation of a slab, 4 runs (84 to 99 atoms): 28 to 188 s each on 16 vCPUs (AMD EPYC, Intel Xeon).", "rev-vdW-DF2 single point on a slab, with a search for lower electronic states, 3 runs (84 to 99 atoms): 19 to 344 s each on 16 vCPUs (AMD EPYC).", "r²SCAN+rVV10 single point on a slab, with a search for lower electronic states, 2 runs (84 to 99 atoms): 89 to 167 s each on 16 vCPUs (AMD EPYC).", "optB88-vdW single point on a slab, with a search for lower electronic states, 2 runs (84 to 99 atoms): 42 to 67 s each on 16 vCPUs (AMD EPYC).", "RPBE single point on a slab, with a search for lower electronic states, 2 runs (84 to 99 atoms): 21 to 59 s each on 16 vCPUs (AMD EPYC).", "rev-vdW-DF2 force constants of an adsorbate by finite differences in the DFT code, 3 runs (99 atoms): 354 to 632 s each on 16 vCPUs (AMD EPYC)."]}